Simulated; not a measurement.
{"formula": "YTiO3", "space_group": "Cc", "property": "band gap", "method": {"name": "HSE06, without phonons or spin–orbit coupling", "program": "dft", "known_error": "In our tests on seven magnetic oxides of Ti or V, HSE06's gap was 0.9 to 2.2 eV wider than the measured one."}, "notes": ["HSE06 can hold up moments and open a false gap in a compound that is really a metal, as many with one d electron or a mixed valence are.", "Coordinates of k are in the reciprocal axes of the conventional cell.", "The remaining notes are on the crystal's structure and ground state.", "r²SCAN+U can choose the wrong magnetic order, or give one to a crystal that really has none.", "A U can give moments to a compound with one d electron that really has none, as it does the metal SrVO₃, and VO₂, whose ions really pair.", "With a U, an order of the d orbitals can distort a crystal far more than it really does."], "caution": "The crystal's structure or ground state is in some doubt; see the notes after the results.", "values": {"band_gap_eV": 1.65, "gap_type": "indirect", "valence_top_at": "zone-boundary point k = (0.5, 0.5, 0)", "conduction_bottom_at": "Γ", "least_direct_gap_eV": 1.73, "least_direct_gap_at": "zone-boundary point k = (0, 0, 0.5)", "sizes_of_the_largest_moments_within_atomic_spheres_μB": {"Ti": 0.66}}, "measured": ["Measured on YTiO3 (phase not stated): band gap 1.0 eV (Mott insulating phase, approximate).", "Measured on YTiO3 (Pnma): band gap 0.6 eV (single crystal, 4 K, absorption onset).", "Measured on YTiO3 (orthorhombic perovskite, Pnma): band gap 1.0 eV (Mott gap).", "Measured on YTiO3 (Pnma): ordered moment 0.77 μB (powder, for Ti, low temperature, neutron diffraction).", "Measured on YTiO3 (Pnma): ordered moment 0.753 μB (for Ti, 2 K, neutron powder diffraction).", "Measured on YTiO3 (Pnma): ordered moment 0.753 μB (for Ti, the component along the 7.6 Å axis, at 2 K, by neutron diffraction, on a powder)."], "structure": {"cell": {"a": 10.591, "b": 6.117, "c": 11.811, "beta": 90.35}, "sites": [["Y", "4a", 0, 0.0021, 0], ["Y", "4a", 0.1618, 0.4982, 0.4586], ["Y", "4a", 0.3275, 0.0033, 0.0019], ["Ti", "4a", 0.1846, 0.1871, 0.7336], ["Ti", "4a", 0.3304, 0.3902, 0.2338], ["Ti", "4a", 0.4692, 0.1922, 0.734], ["O", "4a", 0.0047, 0.0045, 0.7166], ["O", "4a", 0.0064, 0.345, 0.0734], ["O", "4a", 0.158, 0.492, 0.2585], ["O", "4a", 0.1631, 0.1481, 0.9036], ["O", "4a", 0.1641, 0.193, 0.5625], ["O", "4a", 0.3184, 0.3535, 0.0717], ["O", "4a", 0.3299, 0.0105, 0.2122], ["O", "4a", 0.3444, 0.3228, 0.3923], ["O", "4a", 0.4808, 0.1782, 0.8961]], "relaxed_in": "r²SCAN+U (U = 1.4 eV on Ti)", "starting_structure": "a calculated one from the Alexandria database"}, "ground_state": {"method": "r²SCAN+U", "program": "dft", "energy_above_hull_meV_per_atom": 43, "band_gap_eV": 0.95, "magnetic_order": "antiferromagnetic", "kind_of_order_is_decided_in_this_method": false}, "notes_on_the_results": {"notes": ["The remaining notes are on the crystal's structure and ground state.", "The crystal's relaxation began in space group P6_3cm with 30 atoms in the primitive cell, and didn't keep that symmetry.", "The crystal lies 43 meV per atom above another structure of this formula, a measured one (COD 2101923) in space group Pnma.", "The magnetic order is undecided, since the lowest states are too close to rank with confidence."]}, "run_times": {"this_property": ["HSE06 single point with band energies (30 atoms, 24 k-points, bands at 4 k-points, spin-polarised): 4.0 min on 16 vCPUs (AMD EPYC)."]}}